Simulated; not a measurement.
{"formula": "Nb6NiSn2", "space_group": "P-62m", "property": "relaxed structure and formation energy", "method": {"name": "r²SCAN", "program": "dft", "known_error": "On alloys and other crystals with few anions or none in our tests, it missed measured formation enthalpies by 0.05 eV per atom and volumes by 1.5% on average. Its competing phases and elements may have used any of our builds. Put on one zero, their energies agreed within 0.13 meV per atom in nine of ten, but about one magnetic run in fifty ended in another state."}, "notes": ["A learned potential took the relaxation's first steps, and DFT finished it. No distortion of lower symmetry was looked for, except any that an order of spins or orbitals brings, so the crystal may be unstable against one.", "The values with spin–orbit coupling rest on a further run, with no atom moved. All the others leave it out.", "The hull is built from a list of measured and predicted phases of these elements, in the same method. Most of those were relaxed by a learned potential and then loosely by DFT, which in a few left the potential's cell as it was.", "In our tests the cohesive energies of 22 transition metals missed by 0.4 eV per atom on average, and a compound carries its elements' errors in proportion.", "The states at the Fermi level are averaged over about 0.1 eV.", "A label such as Nb1 counts that element's sites, in the structure's order.", "The formation energy is relative to bcc Nb, ferromagnetic fcc Ni and grey Sn.", "Our list of phases has no other structure of this formula, so none was compared.", "r²SCAN puts grey tin, the reference for Sn, about 0.1 eV per atom too far below white tin, the metal (against the real difference in Mehl et al., arXiv:2010.07168). So a metal's formation energy can be about 0.1 eV too high for each Sn atom, as our fit to measured intermetallics also finds, with a wide scatter. That changes its energy above the hull only where elemental Sn is a competing phase."], "values": {"formation_energy_eV_per_atom": -0.128, "energy_above_hull_meV_per_atom": 108, "cohesive_energy_eV_per_atom": 5.66, "band_gap_eV": 0.0, "states_at_fermi_level_per_eV_per_atom": 0.59, "unenhanced_sommerfeld_coefficient_mJ_per_K2_per_mol_of_atoms": 1.4, "density_g_per_cm3": 8.59, "volume_Å3_per_atom": 18.32, "magnetic_order": "none", "formation_energy_with_spin_orbit_eV_per_atom": -0.13, "band_gap_with_spin_orbit_eV": 0.0, "states_at_fermi_level_with_spin_orbit_per_eV_per_atom": 0.6, "dimensions_of_bonding": 3, "is_polar": false, "nearest_neighbours_Å": {"Nb–Ni": 2.49, "Nb–Sn": 2.87}, "neighbours": {"Nb1": "1 Ni at 2.82 Å, 4 Sn at 2.89 Å and 8 Nb (4 at 3.02, 2 at 3.29 and 2 at 3.48 Å)", "Nb2": "2 Ni at 2.49 Å (89° apart), 2 Sn at 2.87 Å and 10 Nb at 3.02 to 3.48 Å", "Ni": "9 Nb (6 at 2.49 and 3 at 2.82 Å) [tricapped trigonal prism]", "Sn": "9 Nb (3 at 2.87 and 6 at 2.89 Å)"}, "shortest_distances_of_other_pairs_Å": {"Ni–Ni": 3.48, "Sn–Sn": 3.48}, "lowest_mixture_of_other_formulas": [{"formula": "Nb3Sn", "space_group": "Pm-3n", "share_of_atoms": 0.83, "formation_energy_eV_per_atom": -0.226, "structure_is_from": "the Materials Project"}, {"formula": "NbNi3", "space_group": "Pmmn", "share_of_atoms": 0.129, "formation_energy_eV_per_atom": -0.281, "structure_is_from": "the Materials Project"}, {"formula": "Nb4Ni5Sn5", "space_group": "I-4", "share_of_atoms": 0.041, "formation_energy_eV_per_atom": -0.295, "structure_is_from": "OQMD"}], "energy_above_that_mixture_meV_per_atom": 108}, "structure": {"cell": {"a": 7.398, "c": 3.479}, "sites": [["Nb", "3f", 0.3818, 0, 0], ["Nb", "3g", 0.7587, 0, 0.5], ["Ni", "1a", 0, 0, 0], ["Sn", "2d", "1/3", "2/3", 0.5]], "relaxed_in": "r²SCAN", "before_relaxation": {"source": "a calculated one from the Alexandria database", "space_group": "P-62m", "cell": {"a": 7.451, "c": 3.491}, "sites": [["Nb", "3f", 0.3787, 0, 0], ["Nb", "3g", 0.7578, 0, 0.5], ["Ni", "1a", 0, 0, 0], ["Sn", "2d", "1/3", "2/3", 0.5]]}}, "notes_on_the_results": {"notes": ["No lower state came from starting with parallel or opposed spins."]}, "run_times": {"relaxation_and_ground_state": ["The learned potential PET-OMat, first guess at the structure, which DFT may not use (9 atoms): 8 s on 4 vCPUs (AMD EPYC).", "r²SCAN single point, 8 runs: from 15 s (9 atoms, 250 k-points, light settings) to 60 s (18 atoms, 5×5×5 k-mesh, spin-polarised, light settings) on 4 vCPUs (Intel Xeon), summing to 4.0 min.", "r²SCAN single point, 2 runs (18 atoms, 180 k-points, spin-polarised, light settings): 28 to 44 s each on 16 vCPUs.", "r²SCAN relaxation (9 atoms, 275 k-points, 6 steps): 44 s on 4 vCPUs (Intel Xeon).", "r²SCAN single point with band energies (9 atoms, 297 k-points, bands at 140 k-points): 8 s on 16 vCPUs (AMD EPYC).", "r²SCAN single point with density of states (9 atoms, 144 k-points, 1,152-point k-mesh for the density of states): 29 s on 4 vCPUs (Intel Xeon).", "r²SCAN+SOC single point with density of states (9 atoms, 144 k-points, 1,152-point k-mesh for the density of states): 37 s on 16 vCPUs (Intel Xeon).", "Together these used 52 vCPU-minutes."]}}